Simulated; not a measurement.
{"formula": "In2CrZr2Se6", "space_group": "C2/m", "property": "orbital make-up of the electronic states", "method": {"name": "r²SCAN+rVV10, with Löwdin's projections of the states", "program": "our DFT code", "known_error": "In our tests on 61 crystals, our DFT code and VASP agreed within 0.05 eV on a centre and 1 point on a share nine times in ten, but another choice of orbitals often changes a share by 10 to 60% of itself, and typically moves a centre by 0.1 eV, or by 0.3 for an early metal's d and 0.7 for a metal's p."}, "notes": ["Our DFT code projects the states on free atoms' orbitals, made orthogonal by Löwdin's method, and our own script averages over energy, so counts and shares are approximate.", "A shell's centre is the mean energy of the middle 80% of its filled states, over all its element's atoms, and its marks are the means around their 10% and 90% points. Its count includes its share of the bonds, so a formally empty shell has one too.", "Energies are from the valence-band top, and states are counted down to −17 eV. A shell may have gaps between its marks, so its centre is a mean and needn't be a level. Weight in a distant band can pull a mark far out, and the centre too.", "The shares of the highest filled and the lowest empty state are means over any states that are degenerate with them. Those within 0.3 eV can differ, since a flatter band nearby can outweigh that state.", "The rest of the states lies in shells that aren't named, such as most elements' outer s, or in no orbital, as between the atoms. Most metals' empty p shells aren't projected on, so their neighbours' counts and shares take in part of that weight.", "These states are calculated without spin–orbit coupling, which would split In 5p and Se 4p.", "The remaining notes are on the crystal's structure and ground state.", "r²SCAN+rVV10 can choose the wrong magnetic order, or give one to a crystal that really has none."], "caution": "The crystal's structure or ground state is in some doubt; see the notes after the results.", "values": {"filled_shells": {"In 5s": {"electrons_per_atom": 1.8, "centre_eV": -4.02, "lower_mark_eV": -6.7, "upper_mark_eV": -1.3}, "In 5p": {"electrons_per_atom": 1.0, "centre_eV": null, "lower_mark_eV": null, "upper_mark_eV": -2.5}, "Cr 3d": {"electrons_per_atom": 4.8, "centre_eV": -2.41, "lower_mark_eV": -4.5, "upper_mark_eV": -0.8}, "Zr 4d": {"electrons_per_atom": 2.7, "centre_eV": null, "lower_mark_eV": null, "upper_mark_eV": -1.4}, "Se 4p": {"electrons_per_atom": 4.6, "centre_eV": -3.75, "lower_mark_eV": -5.6, "upper_mark_eV": -2.0}}, "shares_within_0.3_eV_of_the_valence_band_top_percent": {"Cr 3d": 38, "Zr 4d": 24, "Se 4p": 23, "In 5p": 6, "In 5s": 4, "the rest": 5}, "shares_within_0.3_eV_of_the_conduction_band_bottom_percent": {"Zr 4d": 56, "Cr 3d": 17, "Se 4p": 13, "In 5p": 6, "In 5s": 1, "the rest": 7}, "shares_of_the_highest_filled_state_percent": {"Se 4p": 41, "Cr 3d": 21, "Zr 4d": 16, "In 5s": 16, "In 5p": 3, "the rest": 4}, "shares_of_the_lowest_empty_state_percent": {"Zr 4d": 73, "Se 4p": 8, "In 5p": 8, "Cr 3d": 4, "the rest": 8}}, "structure": {"cell": {"a": 6.58, "b": 11.399, "c": 7.898, "beta": 106.07}, "sites": [["In", "4g", 0, 0.1672, 0], ["Cr", "2c", 0, 0, 0.5], ["Zr", "4h", 0, 0.3285, 0.5], ["Se", "4i", 0.2574, 0, 0.305], ["Se", "8j", 0.2413, 0.1648, 0.709]], "relaxed_in": "r²SCAN+rVV10", "starting_structure": "a calculated one from the Alexandria database"}, "ground_state": {"method": "r²SCAN+rVV10", "program": "our DFT code", "energy_above_hull_meV_per_atom": 59, "magnetic_order": "antiferromagnetic", "kind_of_order_is_decided_in_this_method": false}, "notes_on_the_results": {"notes": ["Part of In 5p lies far down, among the s bands, which pull its lower mark down to −13.9 eV, and can pull its centre too, which comes out at −6.18 eV, so neither is given as a value.", "Part of Zr 4d lies far down, among the s bands, which pull its lower mark down to −10.0 eV, and can pull its centre too, which comes out at −3.95 eV, so neither is given as a value.", "The remaining notes are on the crystal's structure and ground state.", "The magnetic order is undecided, since the lowest states are too close to rank with confidence.", "Calculated moments can open a gap as narrow as this crystal's in one that is really a metal, as r²SCAN's do in TaSe₂, though a real gap may also be wider."]}, "run_times": {"this_property": ["Our DFT code, r²SCAN+rVV10 single point with density of states (22 atoms, 96 k-points, 324-point k-mesh for the density of states, spin-polarised): 2.5 min on 16 vCPUs (AMD EPYC)."]}}